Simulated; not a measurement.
{"formula": "SnO2", "space_group": "P4_2/mnm", "property": "the optical frequencies, with the atoms that move in each", "method": {"name": "lattice dynamics at Γ, starting from the crystal as relaxed in MS2", "program": "VASP 6.6.1", "run_in": "MS2", "as_run": ["VASP calculated the vibrations at Γ from displacements in MS2, for the relaxed crystal."], "in_general": "The harmonic frequencies at the zone centre of the primitive cell are calculated in the ground state's own method and magnetic order, for a metal or an insulator. They leave out the longitudinal shift, anharmonicity and the rest of the zone, so they can't show that a crystal is stable. Against 15 or more crystals' measurements, r²SCAN's and HSE06's highest frequency was typically 2 or 3% off, more if soft. Our DFT code gives the force constants, or VASP the forces on displaced atoms, from which our own scripts take them. The scripts impose the crystal's symmetry and the acoustic sum rule, and find the modes."}, "notes": ["VASP calculated the vibrations at Γ from displacements in MS2, for the relaxed crystal."], "values": {"lowest_optical_vibration_at_Γ_in_cm⁻¹": 110, "highest_vibration_at_Γ_without_the_longitudinal_shift_in_cm⁻¹": 726}, "structure": {"cell": {"a": 4.792, "c": 3.225}, "sites": [["Sn", "2a", 0, 0, 0], ["O", "4f", 0.3064, 0.3064, 0]], "relaxed_in": "MS2", "starting_structure": "a measured one from the Crystallography Open Database"}, "notes_on_the_results": {"notes": ["Optical vibrations at Γ in cm⁻¹, each with the element that has the largest share of its kinetic energy: 110 (100% O), 146 (92% Sn), 227 (×2, 78% O), 275 (×2, 92% Sn), 348 (100% O), 454 (×2, 100% O), 457 (79% O), 549 (92% O), 580 (×2, 92% O), 606 (100% O), 726 (100% O). In a polar crystal these are the transverse frequencies.", "Each element's frequency in cm⁻¹, if one of its atoms moved in every primitive cell, all in step, with the other atoms held, as a root mean square over sites and directions: Sn 225 and O 465. That leaves out the forces between an atom and its own copies, the nearest 3.2 Å away, so an atom that moved alone could be far faster. The root mean square of all the frequencies at Γ, with the three acoustic ones as zero, is 401 cm⁻¹."]}, "run_times": {"this_calculation": ["VASP, MS2 forces in one displaced cell for Γ phonons, 8 runs (6 atoms, 300 k-points): 55 s to 2.9 min each on 16 vCPUs, summing to 13 min."]}}